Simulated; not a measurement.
{"formula": "Cs3NpPu2Se6", "space_group": "C2/m", "property": "relaxed structure and formation energy", "method": {"name": "r²SCAN+rVV10", "program": "dft", "known_error": "On compounds of Pa to Cm in our tests, with or without rVV10, it missed over 50 measured formation enthalpies by 0.07 to 0.08 eV per atom and 147 volumes by 2.2% on average."}, "notes": ["A learned potential took the relaxation's first steps, and DFT finished it. No distortion of lower symmetry was looked for, except any that an order of spins or orbitals brings, so the crystal may be unstable against one.", "In our tests the cohesive energies of Th to Cm missed by up to 1 eV per atom.", "The density takes Pu's mass number as 244.", "A label such as Cs1 counts that element's sites, in the structure's order.", "The formation energy is relative to bcc Cs, α-Np, distorted δ-Pu (not its usual form, antiferromagnetic in r²SCAN+rVV10, unlike the real metal) and trigonal Se.", "A partly filled 5f shell has several states in r²SCAN, and a calculation can end in one that is up to 0.1 eV per atom above the lowest, with another gap and another ranking of the magnetic orders.", "The moments on neptunium and plutonium are the spins alone, without the orbital moment, which opposes the spin and is usually as large or larger. The real moments on neptunium and plutonium, and their order, may be quite different, or they may vanish. With five 5f electrons plutonium's real moment is about 1 μB at most, and with six it is zero, so a larger spin here doesn't mean a larger real moment.", "Neptunium and plutonium have no stable isotopes, so this crystal is radioactive.", "r²SCAN+rVV10 can choose the wrong magnetic order, or give one to a crystal that really has none."], "caution": "Some of these results are doubtful; see the notes after them.", "values": {"formation_energy_eV_per_atom": -1.826, "cohesive_energy_eV_per_atom": 4.4, "band_gap_eV": 0.67, "gap_is_direct": false, "least_direct_gap_eV": 0.73, "density_g_per_cm3": 6.55, "volume_Å3_per_atom": 33.76, "magnetic_order": "ferromagnetic", "kind_of_order_is_decided_in_this_method": false, "net_moment_μB_per_formula_unit": 14.0, "dimensions_of_bonding": 3, "is_polar": false, "nearest_neighbours_Å": {"Np–Se": 2.95, "Pu–Se": 2.95, "Cs–Se": 3.59}, "neighbours": {"Cs1": "6 Se (2 at 3.59 and 4 at 3.60 Å)", "Cs2": "6 Se (2 at 3.59 and 4 at 3.60 Å)", "Np": "6 Se (2 at 2.95 and 4 at 2.96 Å) [NpSe₆ octahedron, angles 85 to 95°]", "Pu": "6 Se at 2.95 Å [PuSe₆ octahedron, angles 85 to 95°]", "Se1": "1 Np at 2.95 Å, 2 Pu at 2.95 Å and 3 Cs (1 at 3.59 and 2 at 3.60 Å)", "Se2": "2 Pu at 2.95 Å, 1 Np at 2.96 Å and 3 Cs (1 at 3.59 and 2 at 3.60 Å)"}}, "structure": {"cell": {"a": 7.507, "b": 13.011, "c": 8.664, "beta": 106.75}, "sites": [["Cs", "2a", 0, 0, 0], ["Cs", "4g", 0, 0.3332, 0], ["Np", "2d", 0, 0.5, 0.5], ["Pu", "4h", 0, 0.1667, 0.5], ["Se", "4i", 0.2295, 0, 0.689], ["Se", "8j", 0.2299, 0.3329, 0.6887]], "relaxed_in": "r²SCAN+rVV10", "before_relaxation": {"source": "a calculated one from the Alexandria database", "space_group": "C2/m", "cell": {"a": 7.499, "b": 12.989, "c": 8.715, "beta": 106.67}, "sites": [["Cs", "2a", 0, 0, 0], ["Cs", "4g", 0, 0.3323, 0], ["Np", "2d", 0, 0.5, 0.5], ["Pu", "4h", 0, 0.1666, 0.5], ["Se", "4i", 0.2323, 0, 0.6845], ["Se", "8j", 0.226, 0.3354, 0.6841]]}}, "notes_on_the_results": {"notes": ["Through its 6 Se, Np shares edges with 6 Pu. Through its 6 Se, Pu shares edges with 3 Np and 3 Pu. That count leaves out Cs.", "No energy above the hull was calculated in this method.", "The magnetic order is undecided, since the lowest states are too close to rank with confidence.", "The band gap is indirect, from the zone-boundary point k = (0, 1, 0) to Γ. Both edges of the gap belong to the majority spin. The least direct gap within one spin lies at Γ. r²SCAN puts the filled 5f levels of neptunium and plutonium too high and the empty ones too low, so the real gap may be much wider than r²SCAN's. Here k is in the reciprocal axes of the conventional cell.", "The f electrons can settle in several states here, and a plain start needn't reach the lowest. So after a first relaxation and search of the magnetic orders, the DFT code searched for it, on coarse settings and with no symmetry imposed. The r²SCAN+rVV10 structure and order were then found again, starting from that search's orbitals, which have less symmetry than the structure that is given, as the final ones may. A lower state may still exist, as in a larger cell. Each search of the orbitals was also tried with a negligible U, of 10⁻⁶ eV, which can change where it ends. The crystal isn't compared with competing phases, since their orbitals weren't searched in that way. The ground state wasn't run with spin–orbit coupling."]}, "run_times": {"relaxation_and_ground_state": ["The learned potential PET-OMat, first guess at the structure, which DFT may not use (12 atoms): 7 s on 4 vCPUs (Intel Xeon).", "r²SCAN+rVV10 single point, with its SCF unconverged (12 atoms, 3×3×3 k-mesh, spin-polarised): 6.0 min on 4 vCPUs (Intel Xeon).", "r²SCAN+rVV10 single point, 19 runs (spin-polarised): from 32 s (12 atoms, 60 k-points, light settings) to 24 min (48 atoms, 16 k-points, light settings) on 16 vCPUs, summing to 1.7 h.", "r²SCAN+rVV10 single point, 21 runs (spin-polarised): from 91 s (12 atoms, 48 k-points, light settings) to 55 min (24 atoms, 30 k-points) on 4 vCPUs (Intel Xeon), summing to 3.0 h.", "r²SCAN+rVV10 relaxation, with its SCF unconverged (12 atoms, 48 k-points, spin-polarised): 1.9 min on 16 vCPUs (Intel Xeon).", "r²SCAN+rVV10 relaxation, 3 runs (spin-polarised): from 6.2 min (12 atoms, 100 k-points, 2 steps) to 26 min (24 atoms, 50 k-points, 2 steps) on 16 vCPUs (Intel Xeon), summing to 46 min.", "r²SCAN+rVV10 relaxation (24 atoms, 48 k-points, spin-polarised, 4 steps): 14 min on 32 vCPUs (Intel Xeon).", "r²SCAN+rVV10 relaxation (12 atoms, 48 k-points, spin-polarised, 7 steps): 34 min on 4 vCPUs (Intel Xeon).", "r²SCAN+rVV10 search for the lowest filling of the orbitals, 5 runs (spin-polarised, light settings): from 2.8 min to 16 min (both of those: 12 atoms, 8 k-points) on 4 vCPUs (Intel Xeon), summing to 39 min.", "r²SCAN+rVV10 search for the lowest filling of the orbitals (24 atoms, 4 k-points, spin-polarised, light settings): 3.5 min on 16 vCPUs (Intel Xeon).", "r²SCAN+rVV10 single point with band energies, 2 runs (12 atoms, 100 k-points, spin-polarised): 12 min (bands at 20 k-points) and 14 min (bands at 120 k-points) on 4 vCPUs (Intel Xeon).", "Together these used 68 vCPU-hours."]}}